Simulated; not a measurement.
{"material": "amorphous SiO₂/largely crystalline HfO₂ with an oxide layer of 50% Sr and 50% Ta", "family": "dipole layers between amorphous silica and largely crystalline hafnia", "design": {"dopant": "Ta", "codopant": "Sr", "share": 50}, "added_cations_1e14_per_cm2": {"Sr": 3.63, "Ta": 3.63}, "method": "Learned potentials made this structure. NEP89 quenched the two films, and PET-MAD relaxed them, and then, with every mass set to 25 u, melted the middle of the stack at 5000 K, held it at 3200 K for 4.5 ps, cooled it to 1400 K in 9 ps and then to 100 K, and relaxed it. r²SCAN at 500 eV (PAW, Γ point, dipole correction) then relaxed it for up to 12 steps, towards 0.12 eV/Å. Atoms tagged 0 stayed where the potentials put them, and those tagged 2 moved as one body. The undoped stacks' and crystalline oxides' values were calculated beforehand in the DFT code, with the same PAW files. A threshold shift is the vacuum step of a blank, which is the same stack with a layer of HfO₂, less this stack's.", "check_against_measurements": "This method missed its check: for six elements, differences between mean shifts were 0.32 V off, where 0.25 was allowed and predicting no change gives 0.44. That supports a large change's direction, and not its size. The other quantities are unchecked. Measured with Sr alone, in other stacks: the most negative of five caps of unknown dose (Kirsch et al., Applied Physics Letters, 2008), whose shifts were 0.25 to 0.6 V in size (Sivasubramani et al., VLSI Symposium 2007).", "limits": "There is no silicon channel, gate metal or fixed charge, and the layer was put at the interface by hand. The potentials have no explicit long-range electrostatics. PET-MAD's energies favour large dipoles more than r²SCAN's do, so it probably exaggerates differences between layers. The slab's free faces can set its gap. The melt's height is fixed by an assumed volume for each oxide, which the added thickness mostly repeats.", "note": "This is one small glass. Its step scatters from glass to glass by 0.6 to 1.2 V, depending on the layer, so only the mean of many is a prediction. A state's shares are as the DFT code divides it among the atoms, and another division would give other shares.", "zero_of_the_shifts": "The blank only adds HfO₂ to HfO₂, which should shift nothing, yet its vacuum step lies 0.26 ± 0.05 V from that of the stack with no layer, for an unknown cause. So the zero of these shifts is unsure by about that much, and those from the blank were mostly more negative than the measured ones.", "threshold_shift_of_all_cells_V": {"mean": -0.627, "standard_error": 0.074, "cells": 128, "mean_from_the_stack_with_no_layer": -0.362}, "r2SCAN": {"vacuum_step_hafnia_less_silica_eV": -1.348, "slab_gap_eV": 3.754, "highest_filled_state_shares": {"Si": 0.04, "O": 0.93, "Hf": 0.0, "Ta": 0.0, "Sr": 0.02}, "lowest_empty_state_shares": {"Si": 0.01, "O": 0.42, "Hf": 0.14, "Ta": 0.4, "Sr": 0.03}, "threshold_shift_V": 0.081, "largest_force_left_eV_per_angstrom": 0.096, "dopants": {"Sr": {"effective_coordination_number": 4.45, "oxygen_bond_angstrom": 2.47, "share_of_its_oxygens_on_Si": 0.6, "share_of_its_oxygens_on_Hf": 0.33}, "Ta": {"effective_coordination_number": 4.8, "oxygen_bond_angstrom": 1.917, "share_of_its_oxygens_on_Si": 0.25, "share_of_its_oxygens_on_Hf": 0.31}}, "Si_O_Si_bridges": 43, "oxygens_on_one_Si": 10, "O_O_bonds": 0}, "structure_from_the_learned_potentials": {"cell_angstrom": [10.5, 10.5, 29.0], "elements": "Si O Si O O O O O O Si O O Si O O O Si O O O Si O O O Si O O O O O Si O Si Si Si Si Si Si O O O O O Si Si O O O Si O O Si O Si Si O O Si O Si O O O O Si O O O O O Si O O O O Hf O O O O Hf O O Hf O Hf Hf O O O O O Hf O Hf O Hf O Hf Hf Hf O Hf O Hf O Hf O Hf O O Hf O O Hf O Hf O O O O O O Hf Hf Hf Hf O O O O Hf O O O O O O O O O Hf O O Ta Sr Sr O O O O O Ta Ta Ta O O O O Sr Sr O O O O O", "tags": "1101011001111011100000001111101011110001110010010010100110011011100100011222211212221212111121121112121222112221121122111211122112222222111122121111111111111111111111", "positions_angstrom": [[0.218, 4.093, 14.79], [8.55, 2.061, 12.588], [9.562, 9.841, 6.32], [0.686, 5.667, 10.41], [8.583, 8.67, 5.712], [9.23, 4.258, 13.999], [3.597, 9.249, 13.063], [3.155, 3.699, 7.875], [9.185, 4.072, 5.615], [3.68, 5.495, 11.284], [3.644, 8.998, 10.268], [0.048, 8.122, 11.367], [7.918, 7.475, 9.372], [2.905, 9.26, 7.607], [1.515, 10.447, 9.669], [6.041, 3.733, 9.737], [2.37, 9.22, 9.19], [1.441, 1.63, 7.31], [7.373, 2.01, 5.794], [2.531, 6.176, 7.325], [7.741, 3.559, 6.246], [5.068, 5.57, 7.604], [2.299, 7.861, 5.384], [6.284, 1.317, 8.066], [3.994, 8.434, 11.725], [1.323, 3.125, 9.641], [9.467, 7.118, 9.16], [5.266, 5.228, 11.668], [7.168, 10.414, 12.221], [8.574, 0.166, 7.336], [7.153, 8.807, 11.958], [7.752, 3.458, 7.902], [3.82, 9.079, 14.702], [6.878, 2.542, 8.997], [8.996, 3.619, 12.521], [7.112, 1.518, 11.998], [7.122, 0.737, 6.809], [2.515, 6.272, 5.707], [0.587, 4.054, 7.33], [3.273, 1.823, 13.76], [7.406, 1.75, 10.348], [3.598, 5.65, 9.695], [2.121, 0.061, 5.406], [1.067, 1.28, 5.742], [6.582, 4.893, 10.742], [4.037, 5.784, 5.23], [10.129, 0.573, 5.407], [1.551, 7.807, 9.236], [3.575, 5.255, 8.159], [0.416, 9.106, 6.831], [7.812, 4.462, 11.741], [7.108, 8.424, 6.41], [0.265, 3.794, 16.381], [5.492, 5.781, 6.044], [1.964, 9.177, 6.281], [7.79, 8.682, 10.457], [5.612, 8.234, 11.88], [1.657, 3.068, 8.047], [7.347, 8.009, 7.97], [1.131, 4.199, 10.853], [7.071, 6.194, 9.926], [6.373, 9.893, 6.251], [3.378, 6.922, 11.985], [2.561, 4.376, 11.672], [0.323, 7.225, 10.08], [0.985, 2.749, 5.032], [1.237, 5.369, 5.159], [10.4, 3.6, 11.711], [6.233, 7.219, 5.778], [6.572, 4.59, 5.718], [0.334, 4.105, 5.73], [7.851, 7.917, 13.079], [2.329, 6.808, 18.284], [2.329, 8.169, 22.147], [0.566, 3.236, 23.962], [4.078, 7.056, 22.434], [5.823, 5.649, 21.948], [0.535, 1.532, 20.283], [4.197, 1.532, 20.014], [7.582, 0.429, 23.899], [5.812, 0.153, 19.772], [4.074, 3.24, 23.96], [0.572, 0.427, 23.905], [4.071, 1.805, 22.436], [6.317, 1.193, 18.001], [0.578, 7.053, 22.44], [9.253, 5.433, 19.817], [7.569, 3.239, 23.958], [5.838, 3.838, 18.298], [4.045, 6.797, 20.284], [0.613, 9.488, 20.235], [9.294, 1.574, 18.256], [9.32, 4.388, 23.535], [9.818, 9.546, 18.192], [5.777, 5.334, 19.828], [2.316, 0.392, 21.95], [9.428, 0.269, 19.856], [2.326, 9.298, 18.346], [7.574, 2.844, 18.717], [2.32, 4.388, 23.536], [2.3, 0.267, 19.803], [5.821, 2.92, 22.14], [0.666, 8.088, 18.786], [4.07, 5.68, 23.902], [0.568, 1.802, 22.433], [4.084, 8.488, 23.962], [7.485, 7.971, 18.519], [0.603, 6.764, 20.312], [5.823, 4.39, 23.53], [7.577, 8.488, 23.96], [5.828, 8.172, 22.139], [4.008, 8.11, 18.707], [0.531, 4.282, 19.814], [9.321, 5.648, 21.955], [2.298, 5.377, 19.796], [4.008, 4.268, 19.965], [9.331, 9.641, 23.531], [9.331, 8.17, 22.147], [2.35, 4.18, 18.087], [0.502, 0.912, 16.09], [7.596, 9.513, 19.784], [0.582, 8.485, 23.968], [9.32, 6.985, 18.417], [3.893, 2.896, 18.284], [0.466, 2.988, 18.178], [7.573, 1.804, 22.429], [5.83, 9.638, 23.53], [7.536, 6.761, 20.278], [5.518, 9.377, 18.008], [5.825, 0.396, 21.948], [7.569, 5.681, 23.907], [7.577, 7.055, 22.435], [4.074, 0.429, 23.904], [2.319, 2.916, 22.15], [9.326, 0.395, 21.944], [2.314, 5.644, 21.952], [0.766, 0.06, 13.256], [2.18, 1.662, 18.336], [4.114, 9.501, 20.147], [5.774, 6.803, 18.332], [0.572, 5.677, 23.912], [2.329, 9.638, 23.536], [7.562, 1.52, 20.297], [9.32, 2.923, 22.142], [9.612, 10.159, 16.381], [10.24, 0.089, 11.065], [10.282, 7.432, 13.592], [4.838, 4.542, 14.389], [0.889, 2.764, 14.157], [7.733, 8.994, 16.777], [7.511, 4.25, 20.207], [5.9, 2.253, 12.748], [6.438, 10.49, 16.351], [1.638, 1.008, 14.487], [4.764, 2.686, 14.457], [0.963, 5.481, 14.504], [3.776, 7.536, 15.153], [9.065, 4.106, 18.274], [8.129, 0.545, 15.583], [2.89, 5.389, 15.903], [5.863, 6.653, 13.95], [10.292, 8.732, 15.565], [3.906, 2.934, 16.26], [5.921, 1.571, 15.434], [2.816, 10.156, 15.342], [5.394, 9.487, 15.104]]}, "structure_after_r2SCAN": {"cell_angstrom": [10.5, 10.5, 29.0], "elements": "Si O Si O O O O O O Si O O Si O O O Si O O O Si O O O Si O O O O O Si O Si Si Si Si Si Si O O O O O Si Si O O O Si O O Si O Si Si O O Si O Si O O O O Si O O O O O Si O O O O Hf O O O O Hf O O Hf O Hf Hf O O O O O Hf O Hf O Hf O Hf Hf Hf O Hf O Hf O Hf O Hf O O Hf O O Hf O Hf O O O O O O Hf Hf Hf Hf O O O O Hf O O O O O O O O O Hf O O Ta Sr Sr O O O O O Ta Ta Ta O O O O Sr Sr O O O O O", "tags": "1101011001111011100000001111101011110001110010010010100110011011100100011222211212221212111121121112121222112221121122111211122112222222111122121111111111111111111111", "positions_angstrom": [[0.205, 4.114, 14.57], [8.479, 2.07, 12.575], [9.562, 9.841, 6.32], [0.684, 5.676, 10.455], [8.583, 8.67, 5.712], [9.192, 4.335, 13.857], [3.383, 8.98, 13.196], [3.155, 3.699, 7.875], [9.185, 4.072, 5.615], [3.635, 5.435, 11.269], [3.443, 9.008, 10.356], [-0.025, 8.134, 11.297], [7.864, 7.436, 9.365], [2.905, 9.26, 7.607], [1.362, 10.424, 9.551], [5.978, 3.696, 9.694], [2.271, 9.209, 9.162], [1.441, 1.63, 7.31], [7.373, 2.01, 5.794], [2.531, 6.176, 7.325], [7.741, 3.559, 6.246], [5.068, 5.57, 7.604], [2.299, 7.861, 5.384], [6.284, 1.317, 8.066], [3.836, 8.367, 11.764], [1.313, 3.117, 9.624], [9.401, 7.026, 9.166], [5.219, 5.21, 11.625], [7.078, 10.437, 12.137], [8.574, 0.166, 7.336], [7.017, 8.828, 11.908], [7.752, 3.458, 7.902], [3.741, 9.164, 14.786], [6.874, 2.547, 8.971], [8.928, 3.616, 12.418], [7.074, 1.54, 11.906], [7.122, 0.737, 6.809], [2.515, 6.272, 5.707], [0.587, 4.054, 7.33], [3.262, 1.876, 13.439], [7.48, 1.77, 10.288], [3.551, 5.654, 9.688], [2.121, 0.061, 5.406], [1.067, 1.28, 5.742], [6.507, 4.873, 10.687], [4.037, 5.784, 5.23], [10.129, 0.573, 5.407], [1.477, 7.779, 9.164], [3.575, 5.255, 8.159], [0.416, 9.106, 6.831], [7.766, 4.467, 11.647], [7.108, 8.424, 6.41], [0.264, 3.815, 16.138], [5.492, 5.781, 6.044], [1.964, 9.177, 6.281], [7.706, 8.648, 10.442], [5.466, 8.292, 11.869], [1.657, 3.068, 8.047], [7.347, 8.009, 7.97], [1.099, 4.177, 10.831], [6.969, 6.182, 9.874], [6.373, 9.893, 6.251], [3.293, 6.836, 11.989], [2.531, 4.304, 11.648], [0.274, 7.202, 10.042], [0.985, 2.749, 5.032], [1.237, 5.369, 5.159], [10.304, 3.573, 11.58], [6.233, 7.219, 5.778], [6.572, 4.59, 5.718], [0.334, 4.105, 5.73], [7.7, 7.936, 13.041], [2.155, 6.755, 17.858], [2.217, 8.172, 21.725], [0.454, 3.239, 23.54], [3.966, 7.059, 22.012], [5.712, 5.652, 21.526], [0.412, 1.552, 19.856], [4.123, 1.527, 19.663], [7.47, 0.432, 23.477], [5.714, 0.12, 19.375], [3.962, 3.243, 23.538], [0.46, 0.43, 23.483], [3.96, 1.808, 22.014], [6.249, 1.179, 17.63], [0.466, 7.056, 22.018], [9.143, 5.454, 19.401], [7.458, 3.242, 23.536], [5.72, 3.837, 17.91], [3.936, 6.814, 19.781], [0.503, 9.48, 19.825], [9.166, 1.601, 17.883], [9.208, 4.392, 23.113], [9.76, 9.599, 17.779], [5.659, 5.35, 19.409], [2.204, 0.395, 21.528], [9.309, 0.271, 19.444], [2.183, 9.262, 17.903], [7.472, 2.871, 18.338], [2.208, 4.391, 23.113], [2.207, 0.187, 19.389], [5.71, 2.923, 21.718], [0.541, 8.073, 18.355], [3.958, 5.683, 23.48], [0.456, 1.805, 22.011], [3.972, 8.491, 23.54], [7.343, 7.972, 18.112], [0.483, 6.773, 19.898], [5.711, 4.393, 23.107], [7.466, 8.492, 23.538], [5.716, 8.175, 21.717], [3.881, 8.076, 18.077], [0.41, 4.294, 19.472], [9.209, 5.652, 21.532], [2.197, 5.396, 19.417], [3.92, 4.265, 19.632], [9.219, 9.644, 23.109], [9.219, 8.173, 21.725], [2.267, 4.132, 17.796], [0.427, 0.928, 15.793], [7.514, 9.516, 19.38], [0.471, 8.488, 23.546], [9.197, 7.006, 17.995], [3.805, 2.87, 18.009], [0.378, 2.938, 17.926], [7.461, 1.808, 22.007], [5.719, 9.641, 23.108], [7.401, 6.783, 19.851], [5.53, 9.336, 17.593], [5.713, 0.399, 21.526], [7.457, 5.684, 23.485], [7.466, 7.058, 22.012], [3.962, 0.432, 23.482], [2.207, 2.92, 21.728], [9.214, 0.398, 21.522], [2.202, 5.647, 21.53], [0.839, 0.098, 13.037], [2.106, 1.622, 17.987], [4.008, 9.489, 19.593], [5.696, 6.744, 17.837], [0.46, 5.68, 23.49], [2.217, 9.641, 23.114], [7.453, 1.531, 19.899], [9.208, 2.926, 21.72], [9.594, 10.104, 15.957], [10.116, 0.077, 10.974], [10.062, 7.223, 13.399], [4.777, 4.636, 14.223], [0.84, 2.8, 13.886], [7.731, 8.973, 16.363], [7.402, 4.274, 19.813], [5.835, 2.338, 12.51], [6.449, 10.526, 15.994], [1.652, 1.096, 14.254], [4.701, 2.766, 14.215], [0.983, 5.473, 14.244], [3.707, 7.813, 15.707], [8.961, 4.127, 17.888], [8.109, 0.517, 15.156], [2.801, 5.384, 15.727], [5.814, 6.799, 14.049], [10.375, 8.662, 15.239], [3.791, 2.901, 15.956], [5.902, 1.622, 15.109], [2.874, 10.399, 15.285], [5.372, 9.477, 14.797]]}, "run_times": ["melt and quench of 2 cells with the learned potential PET-MAD, 64 runs (166 atoms): 3,141 to 6,192 s each on 4 vCPUs (AMD EPYC).", "r²SCAN relaxation, 128 runs (166 atoms): 117 to 1,399 s each on 16 vCPUs (AMD EPYC, Intel Xeon).", "HSE06 single point, 4 runs (166 atoms): 472 to 750 s each on 16 vCPUs (AMD EPYC, Intel Xeon)."]}